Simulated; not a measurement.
{"formula": "Y2Ti3Si4", "space_group": "P2_1/c", "property": "magnetic ground state among collinear orders", "method": {"name": "r²SCAN", "program": "dft", "known_error": "On metals with no moment on V to Ni or in an f shell in our tests, it told rightly whether a magnet has a net moment or is an antiferromagnet in 4 of 7, gave moments to 7 of 18 that have no magnetic order, and made weak magnets' moments several times too large. Its competing phases and elements may have used any of our builds. Put on one zero, their energies agreed within 0.13 meV per atom in nine of ten, but about one magnetic run in fifty ended in another state."}, "notes": ["The moments are spins alone, and a site's is that within a sphere whose radius is about 0.4 of its atom's shortest bond.", "A label such as Ti1 counts that element's sites, in the structure's order."], "caution": "Some of these results are doubtful; see the notes after them.", "structure": {"cell": {"a": 7.051, "b": 7.051, "c": 6.852, "beta": 108.88}, "sites": [["Y", "4e", 0.3096, 0.1694, 0.4327], ["Ti", "2a", 0, 0, 0], ["Ti", "4e", 0.2429, 0.6763, 0.2506], ["Si", "4e", 0.0022, 0.1238, 0.63], ["Si", "4e", 0.4164, 0.5403, 0.6298]], "relaxed_in": "r²SCAN", "starting_structure": "a calculated one from the Alexandria database"}, "values": {"magnetic_order": "ferromagnetic", "kind_of_order_is_decided_in_this_method": true, "net_moment_μB_per_formula_unit": 1.28, "magnetisation_T": 0.093, "site_moments_μB": {"Y": 0.04, "Ti1": 0.49, "Ti2": 0.17}, "spin_polarisation_at_fermi_level_percent": -6, "list_of_orders": [{"order": "parallel spins", "energy_meV_per_magnetic_atom": 0}, {"order": "spins opposed in half of the Ti1–Ti1 pairs at 4.92 Å and none at 7.05 Å (0.4 μB on only 1/3 of the Ti)", "energy_meV_per_magnetic_atom": 9.9}, {"order": "spins opposed in 1/4 of the Ti1–Ti1 pairs at 4.92 Å and 1/4 at 7.05 Å (0.2 to 0.4 μB on only half of the Ti)", "energy_meV_per_magnetic_atom": 10.2}, {"order": "spins opposed in all of the Ti1–Ti1 pairs at 4.92 Å and none at 7.05 Å (0.4 μB on only 1/3 of the Ti)", "energy_meV_per_magnetic_atom": 11.0}]}, "ground_state": {"method": "r²SCAN", "program": "dft", "energy_above_hull_meV_per_atom": 0}, "notes_on_the_results": {"notes": ["By their coarse meshes of k-points, the list's energies can be several meV off.", "The polarisation is averaged over about 0.1 eV, and is negative since it favours the minority spin.", "DFT often gives a metal weak moments that the real one lacks, so this one's may not be real.", "This is the lowest state found from 12 collinear starts. The list's distances and energies, per magnetic atom, are from rougher runs with fewer k-points, on the structure relaxed from parallel spins. With the two compared states relaxed and with the full k-points, the best other state (spins opposed in all of the pairs at 4.92 Å and none at 7.05 Å) lies 11.0 meV per magnetic atom higher. The list leaves out further states, from +12.1 up. The atoms that count as magnetic here are 1/3 of the Ti."]}}